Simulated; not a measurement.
{"series": "Capture at the (-2/-3) level of Au on a cation's site, in several hosts", "what_changes": "the host", "about": "These values are gathered from the members' own records, and the series may have further members that aren't given here. A pair of members is compared in the methods that have both. The methods disagree on it if two put it in opposite orders, each by more than any stated margin, and it's otherwise too close to tell if one is within that margin. Signs are counted likewise. A percentage is null where the mean size is within the margin. Agreement between methods doesn't show that they're right.", "quantities": [{"quantity": "the level above the valence band, in eV", "methods_and_checks": ["DFT, in supercells of 120 to 224 sites, with the screened hybrid HSE06, r²SCAN with 1/ε∞ of exact exchange (DD-r²SCAN), the middle-range hybrid HISS and plain r²SCAN. Each has its own band edges and its own curves, along the line between the two charges' minima. A small v is a vacancy. HSE06's levels passed their lab check, missing 55 measured ones, mostly in Si, Ge and GaN, by 0.13 eV on average (10% of the gap), while HISS's and r²SCAN's failed it. HSE06's differences within a host missed by 0.14 eV, nearly their own mean size, its only three in oxides were about 0.4 eV too shallow, and no gate oxide or silicon nitride was checked."], "members": [{"member": "Au_Ti in tetragonal SrTiO₃", "note": "-2 is never the stable charge. Its own record has further notes.", "HSE06": 2.28, "DD-r²SCAN": 2.51}, {"member": "Au_Ti in rutile TiO₂", "note": "Its own record has further notes. ", "HSE06": 2.52, "DD-r²SCAN": 2.56, "HISS": 3.27, "r²SCAN": 1.69}, {"member": "Au_Hf in Hf₀.₅Zr₀.₅O₂ in hafnia's polar orthorhombic form, with Hf and Zr in alternate (001) planes", "note": "Its own record has further notes. In Au_Hf(-3), Au has left its site.", "HSE06": 3.3, "DD-r²SCAN": 3.74, "HISS": 4.05, "r²SCAN": 2.63}, {"member": "Au_Hf in monoclinic HfO₂", "note": "Its own record has further notes. In Au_Hf(-3), Au has left its site.", "HSE06": 3.58, "DD-r²SCAN": 4.08, "HISS": 4.33, "r²SCAN": 2.82}, {"member": "Au_Si in β-Si₃N₄", "HSE06": 3.39, "DD-r²SCAN": 4.01, "HISS": 4.05, "r²SCAN": 2.74}, {"member": "Au_Si in α-quartz SiO₂", "note": "Its own record has further notes.", "HSE06": 6.58, "r²SCAN": 5.67}], "agreement": {"margin": 0.03, "all methods": {"on_each_member's_sign": {"agree": 6, "disagree": 0}, "on_each_pair's_order": {"agree": 13, "disagree": 0}}, "DD-r²SCAN against HSE06": {"on_each_member's_sign": {"agree": 5, "disagree": 0}, "on_each_pair's_order": {"agree": 10, "disagree": 0}, "mean_difference": 0.366, "mean_absolute_difference_as_percent_of_the_mean_size": 12.1, "mean_absolute_difference_in_changes_between_members_as_percent_of_their_mean_size": 41.2}, "r²SCAN against HSE06": {"on_each_member's_sign": {"agree": 5, "disagree": 0}, "on_each_pair's_order": {"agree": 10, "disagree": 0}, "mean_difference": -0.764, "mean_absolute_difference_as_percent_of_the_mean_size": 19.7, "mean_absolute_difference_in_changes_between_members_as_percent_of_their_mean_size": 8.1}, "HISS against HSE06": {"on_each_member's_sign": {"agree": 4, "disagree": 0}, "on_each_pair's_order": {"agree": 5, "disagree": 0}, "mean_difference": 0.727, "mean_absolute_difference_as_percent_of_the_mean_size": 22.8, "mean_absolute_difference_in_changes_between_members_as_percent_of_their_mean_size": 8.3}}}, {"quantity": "the mean of the two charges' relaxation energies, in eV", "methods_and_checks": ["DFT, in supercells of 120 to 224 sites, with the screened hybrid HSE06, r²SCAN with 1/ε∞ of exact exchange (DD-r²SCAN), the middle-range hybrid HISS and plain r²SCAN. Each has its own band edges and its own curves, along the line between the two charges' minima. A small v is a vacancy. These missed their lab check: 20 in HSE06, mostly in GaN, were too large by 0.17 eV on average (53% of their mean), as an offset and not a factor, though changes within a host were good to 28%."], "members": [{"member": "Au_Ti in tetragonal SrTiO₃", "note": "-2 is never the stable charge. Its own record has further notes.", "HSE06": 1.65, "DD-r²SCAN": 1.68}, {"member": "Au_Ti in rutile TiO₂", "note": "Its own record has further notes. ", "HSE06": 0.72, "HISS": 0.83, "r²SCAN": 0.56}, {"member": "Au_Hf in Hf₀.₅Zr₀.₅O₂ in hafnia's polar orthorhombic form, with Hf and Zr in alternate (001) planes", "note": "Its own record has further notes. In Au_Hf(-3), Au has left its site.", "HSE06": 1.56, "DD-r²SCAN": 1.62, "HISS": 1.72, "r²SCAN": 1.44}, {"member": "Au_Hf in monoclinic HfO₂", "note": "Its own record has further notes. In Au_Hf(-3), Au has left its site.", "HSE06": 1.88, "DD-r²SCAN": 1.95, "HISS": 2.04, "r²SCAN": 1.74}, {"member": "Au_Si in β-Si₃N₄", "HSE06": 0.93, "DD-r²SCAN": 0.96, "HISS": 0.96, "r²SCAN": 0.93}, {"member": "Au_Si in α-quartz SiO₂", "note": "Its own record has further notes.", "HSE06": 1.44, "r²SCAN": 1.3}]}, {"quantity": "the classical barrier to capturing an electron, in eV, where the level is in the gap and the curves give one under 2.5", "methods_and_checks": ["DFT, in supercells of 120 to 224 sites, with the screened hybrid HSE06, r²SCAN with 1/ε∞ of exact exchange (DD-r²SCAN), the middle-range hybrid HISS and plain r²SCAN. Each has its own band edges and its own curves, along the line between the two charges' minima. A small v is a vacancy. These missed their lab check: half of 16 in HSE06 were 0.12 to 2.3 eV where the measured activation energy is under 0.09, so a high one doesn't show that the real capture is slow."], "members": [{"member": "Au_Ti in tetragonal SrTiO₃", "note": "-2 is never the stable charge. Its own record has further notes."}, {"member": "Au_Ti in rutile TiO₂", "note": "Its own record has further notes. ", "HSE06": 0.02, "DD-r²SCAN": 0.04, "HISS": 0.0, "r²SCAN": 0.0}, {"member": "Au_Hf in Hf₀.₅Zr₀.₅O₂ in hafnia's polar orthorhombic form, with Hf and Zr in alternate (001) planes", "note": "Its own record has further notes. In Au_Hf(-3), Au has left its site."}, {"member": "Au_Hf in monoclinic HfO₂", "note": "Its own record has further notes. In Au_Hf(-3), Au has left its site.", "r²SCAN": 0.03}, {"member": "Au_Si in β-Si₃N₄"}, {"member": "Au_Si in α-quartz SiO₂", "note": "Its own record has further notes.", "HSE06": 0.02, "r²SCAN": 0.03}]}, {"quantity": "the classical barrier to capturing a hole, in eV, where the level is in the gap and the curves give one under 2.5", "methods_and_checks": ["DFT, in supercells of 120 to 224 sites, with the screened hybrid HSE06, r²SCAN with 1/ε∞ of exact exchange (DD-r²SCAN), the middle-range hybrid HISS and plain r²SCAN. Each has its own band edges and its own curves, along the line between the two charges' minima. A small v is a vacancy. These missed their lab check: half of 16 in HSE06 were 0.12 to 2.3 eV where the measured activation energy is under 0.09, so a high one doesn't show that the real capture is slow."], "members": [{"member": "Au_Ti in tetragonal SrTiO₃", "note": "-2 is never the stable charge. Its own record has further notes."}, {"member": "Au_Ti in rutile TiO₂", "note": "Its own record has further notes. HSE06's rests on an extended curve."}, {"member": "Au_Hf in Hf₀.₅Zr₀.₅O₂ in hafnia's polar orthorhombic form, with Hf and Zr in alternate (001) planes", "note": "Its own record has further notes. In Au_Hf(-3), Au has left its site."}, {"member": "Au_Hf in monoclinic HfO₂", "note": "Its own record has further notes. In Au_Hf(-3), Au has left its site. HSE06's, DD-r²SCAN's and HISS's rest on an extended curve."}, {"member": "Au_Si in β-Si₃N₄", "note": "HSE06's is not found, as too few points count. r²SCAN's rests on an extended curve."}, {"member": "Au_Si in α-quartz SiO₂", "note": "Its own record has further notes. HSE06's is over 2.5."}]}]}